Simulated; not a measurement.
{"formula": "NdMn2O5", "space_group": "Pbam", "property": "magnetic ground state among collinear orders", "method": {"name": "r²SCAN+U (U = 1.7 eV on Mn)", "program": "our DFT code", "known_error": "On oxides and halides with a U in our tests, it told rightly whether a magnet has a net moment or is an antiferromagnet in 158 of 184, missed measured ordered moments by 0.3 μB on average, and gave an order to 10 of 11 that really have none. Its competing phases and elements may have used one too. Put on one zero, their energies agreed within 0.13 meV per atom in nine of ten, but about one magnetic run in fifty ended in another state."}, "notes": ["The moments are spins alone, and a site's is that within a sphere whose radius is about 0.4 of its atom's shortest bond.", "A label such as Mn1 counts that element's sites, in the structure's order.", "Nd is calculated as trivalent, with its 4f electrons held in the core, so their moment and levels are left out. Its PAW file is pslibrary's, regenerated with an added f projector that was set by agreement with VASP.", "In our tests on oxides, the gap in r²SCAN with a U missed measured ones by 0.5 eV on average, and was about as often too wide as too narrow."], "caution": "Some of these results are doubtful; see the notes after them.", "structure": {"cell": {"a": 7.518, "b": 8.65, "c": 5.728}, "sites": [["Nd", "4g", 0.1414, 0.3275, 0], ["Mn", "4e", 0, 0, 0.2577], ["Mn", "4h", 0.0888, 0.6492, 0.5], ["O", "4f", 0, 0.5, 0.2781], ["O", "4g", 0.1566, 0.0515, 0], ["O", "4h", 0.1515, 0.0626, 0.5], ["O", "8i", 0.0977, 0.7943, 0.2494]], "relaxed_in": "r²SCAN+U (U = 1.7 eV on Mn)", "starting_structure": "a measured one from the Crystallography Open Database"}, "values": {"magnetic_order_without_4f_moments": "antiferromagnetic", "kind_of_order_is_decided_in_this_method": true, "net_moment_without_4f_moments_μB_per_formula_unit": 0.0, "site_moments_without_4f_moments_μB": {"Mn1": [2.64, -2.64], "Mn2": [3.27, -3.27], "O3": [0.03, -0.03]}, "list_of_orders": [{"order": "the ground state's order (spins opposed in none of the Mn1–Mn1 pairs at 2.79 Å, all of the Mn2–Mn2 pairs at 2.91 Å, none of the Mn1–Mn1 pairs at 2.95 Å, none of the Mn1–Mn2 pairs at 3.40 Å, half at 3.63 Å, half of the Mn2–Mn2 pairs at 6.68 Å and all at 6.70 Å)", "energy_meV_per_magnetic_atom": -2.8}, {"order": "spins opposed in none of the Mn1–Mn1 pairs at 2.79 Å, all of the Mn2–Mn2 pairs at 2.91 Å, none of the Mn1–Mn1 pairs at 2.95 Å, none of the Mn1–Mn2 pairs at 3.40 Å, half at 3.63 Å, half of the Mn2–Mn2 pairs at 6.68 Å and none at 6.70 Å", "energy_meV_per_magnetic_atom": -2.8}, {"order": "parallel spins", "energy_meV_per_magnetic_atom": 0}, {"order": "spins opposed in all of the Mn1–Mn1 pairs at 2.79 Å, all of the Mn2–Mn2 pairs at 2.91 Å, none of the Mn1–Mn1 pairs at 2.95 Å, half of the Mn1–Mn2 pairs at 3.40 Å, half at 3.63 Å, all of the Mn2–Mn2 pairs at 6.68 Å and all at 6.70 Å", "energy_meV_per_magnetic_atom": 2.1}]}, "ground_state": {"method": "r²SCAN+U", "program": "our DFT code", "energy_above_hull_meV_per_atom": 0}, "notes_on_the_results": {"notes": ["By their coarse meshes of k-points, the list's energies can be several meV off.", "Spins are parallel out to 2.78 Å, and opposed in all of the Mn2–Mn2 pairs at 2.91 Å and in none of the Mn1–Mn1 pairs at 2.95 Å.", "This is the lowest state found from 46 collinear starts. The list's distances and energies, per Mn, are from rougher runs with fewer k-points, on the structure relaxed from parallel spins. With the two compared states relaxed and with the full k-points, this state lies 3.9 meV per Mn below parallel spins. The list leaves out further states, from +0.6 up.", "The electrons with a U may settle in several states, and this is the lowest that a search found in this cell."]}}